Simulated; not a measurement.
{"material": "amorphous SiO₂/largely crystalline HfO₂ with an oxide layer of 75% Ge and 25% Sc", "family": "dipole layers between amorphous silica and largely crystalline hafnia", "design": {"dopant": "Ge", "codopant": "Sc", "share": 25}, "added_cations_1e14_per_cm2": {"Ge": 5.44, "Sc": 1.81}, "method": "Learned potentials made this structure. NEP89 quenched the two films, and PET-MAD relaxed them, and then, with every mass set to 25 u, melted the middle of the stack at 5000 K, held it at 3200 K for 4.5 ps, cooled it to 1400 K in 9 ps and then to 100 K, and relaxed it. r²SCAN at 500 eV (PAW, Γ point, dipole correction) then relaxed it for up to 12 steps, towards 0.12 eV/Å. Atoms tagged 0 stayed where the potentials put them, and those tagged 2 moved as one body. The undoped stacks' and crystalline oxides' values were calculated beforehand in the DFT code, with the same PAW files. A threshold shift is the vacuum step of a blank, which is the same stack with a layer of HfO₂, less this stack's.", "check_against_measurements": "This method missed its check: for six elements, differences between mean shifts were 0.32 V off, where 0.25 was allowed and predicting no change gives 0.44. That supports a large change's direction, and not its size. The other quantities are unchecked. No measured shift was compared for Ge. Measured with Sc alone, in other stacks: −0.05 V for a whole film of its oxide, with fixed charge taken out (Adachi et al., ECS Transactions 11(4), 157, 2007).", "limits": "There is no silicon channel, gate metal or fixed charge, and the layer was put at the interface by hand. The potentials have no explicit long-range electrostatics. PET-MAD's energies favour large dipoles more than r²SCAN's do, so it probably exaggerates differences between layers. The slab's free faces can set its gap. The melt's height is fixed by an assumed volume for each oxide, which the added thickness mostly repeats.", "note": "This is one small glass. Its step scatters from glass to glass by 0.6 to 1.2 V, depending on the layer, so only the mean of many is a prediction. A state's shares are as the DFT code divides it among the atoms, and another division would give other shares.", "zero_of_the_shifts": "The blank only adds HfO₂ to HfO₂, which should shift nothing, yet its vacuum step lies 0.26 ± 0.05 V from that of the stack with no layer, for an unknown cause. So the zero of these shifts is unsure by about that much, and those from the blank were mostly more negative than the measured ones. This layer's mean shift is negative from the blank and positive from the stack with no layer, so the calculation doesn't show which way it moves a threshold.", "threshold_shift_of_all_cells_V": {"mean": -0.176, "standard_error": 0.079, "cells": 125, "mean_from_the_stack_with_no_layer": 0.093}, "r2SCAN": {"vacuum_step_hafnia_less_silica_eV": -1.204, "slab_gap_eV": 3.697, "highest_filled_state_shares": {"Si": 0.01, "O": 0.94, "Hf": 0.02, "Ge": 0.01, "Sc": 0.02}, "lowest_empty_state_shares": {"Si": 0.02, "O": 0.54, "Hf": 0.1, "Ge": 0.16, "Sc": 0.17}, "threshold_shift_V": -0.574, "largest_force_left_eV_per_angstrom": 0.092, "dopants": {"Ge": {"effective_coordination_number": 4.07, "oxygen_bond_angstrom": 1.772, "share_of_its_oxygens_on_Si": 0.24, "share_of_its_oxygens_on_Hf": 0.43}, "Sc": {"effective_coordination_number": 4.01, "oxygen_bond_angstrom": 2.029, "share_of_its_oxygens_on_Si": 0.22, "share_of_its_oxygens_on_Hf": 0.33}}, "Si_O_Si_bridges": 45, "oxygens_on_one_Si": 6, "O_O_bonds": 0}, "structure_from_the_learned_potentials": {"cell_angstrom": [10.5, 10.5, 29.0], "elements": "Si O O Si O O O O O O O O O O Si O O O O Si O Si O Si O O O Si O O Si O Si Si O O O O O Si O O Si Si Si Si Si O O O O O O Si Si O O O Si Si Si Si O O O O O O Si Si O O O O O Hf O O Hf Hf O O O Hf Hf O Hf O Hf O O Hf O O O O O O O O O O Hf Hf O Hf O Hf Hf Hf O O Hf O O O O O O O O Hf O O O O O O Hf O O Hf O Hf Hf O Hf O Hf Hf Hf O O O Ge O O Ge Ge O Sc O O Ge Ge O Sc O Ge O O O O O O O O", "tags": "01100000110010110111111101010010011001101110101111100110110000110000011012222112121222122211122222122121112111112111221112112121122211112221212211111111111111111111111", "positions_angstrom": [[5.218, 5.362, 7.955], [2.29, 5.498, 14.319], [10.318, 5.657, 10.0], [4.324, 3.213, 6.066], [1.137, 1.319, 5.882], [6.629, 0.207, 6.084], [0.399, 10.289, 8.036], [4.559, 6.758, 7.396], [1.405, 6.523, 11.981], [9.114, 9.11, 14.481], [2.836, 3.386, 5.424], [2.194, 7.564, 6.612], [0.841, 8.139, 9.903], [7.838, 1.337, 8.201], [1.477, 2.085, 9.122], [7.848, 6.216, 9.596], [4.456, 1.588, 6.194], [9.152, 9.436, 9.751], [5.72, 7.696, 10.765], [9.469, 10.467, 13.775], [5.409, 5.364, 9.541], [3.834, 10.303, 9.143], [2.583, 0.862, 9.077], [7.408, 0.722, 11.904], [0.028, 6.51, 5.463], [10.039, 10.154, 12.254], [10.154, 7.907, 7.617], [0.305, 6.929, 10.896], [5.563, 3.87, 5.19], [4.366, 4.037, 7.488], [2.376, 3.035, 11.949], [4.326, 9.26, 6.243], [7.028, 4.199, 5.892], [9.048, 5.211, 9.072], [9.493, 7.602, 11.635], [3.38, 8.829, 8.608], [7.637, 2.713, 6.1], [5.48, 9.852, 18.248], [8.423, 5.821, 14.931], [1.472, 2.885, 6.16], [3.915, 6.867, 12.674], [5.883, 1.106, 12.211], [5.455, 7.209, 12.346], [0.607, 7.782, 6.293], [2.647, 5.857, 12.822], [0.201, 0.11, 6.414], [9.094, 9.143, 11.358], [8.523, 3.702, 9.343], [3.44, 1.851, 12.131], [6.412, 5.866, 12.04], [3.954, 10.059, 13.28], [1.792, 2.91, 7.752], [9.182, 0.542, 6.103], [6.452, 6.248, 10.425], [8.74, 2.094, 9.354], [9.522, 5.233, 7.513], [8.125, 1.589, 10.773], [1.754, 2.928, 10.468], [10.381, 8.952, 8.849], [7.81, 1.194, 6.6], [5.103, 0.162, 6.636], [3.623, 8.076, 7.182], [10.345, 1.864, 9.23], [8.137, 0.971, 13.382], [5.194, 0.178, 8.244], [0.514, 9.245, 5.579], [6.644, 5.122, 7.187], [0.252, 3.848, 5.687], [9.777, 5.136, 5.926], [4.351, 0.551, 12.067], [3.059, 4.478, 12.058], [8.309, 4.967, 5.204], [6.633, 3.571, 13.785], [5.444, 8.495, 21.986], [5.445, 5.776, 21.801], [1.947, 7.031, 23.383], [1.946, 5.777, 21.801], [0.541, 6.553, 15.972], [8.977, 5.9, 19.649], [5.442, 1.775, 23.374], [7.181, 7.153, 19.751], [3.692, 0.482, 23.739], [5.387, 2.229, 18.008], [7.193, 9.613, 22.272], [0.194, 4.368, 22.289], [1.941, 3.25, 21.992], [3.68, 8.732, 18.541], [7.19, 2.923, 23.809], [8.941, 1.775, 23.377], [8.943, 3.254, 21.996], [5.646, 5.712, 15.393], [3.808, 3.52, 18.229], [7.189, 9.943, 20.176], [7.193, 8.177, 23.805], [1.937, 0.527, 21.788], [8.948, 5.782, 21.807], [8.94, 0.528, 21.788], [1.946, 8.497, 21.985], [3.755, 7.265, 19.979], [0.191, 2.922, 23.81], [5.442, 0.524, 21.787], [7.172, 4.637, 20.133], [3.693, 4.365, 22.281], [2.076, 1.035, 19.765], [8.933, 4.373, 18.225], [5.421, 6.054, 19.715], [3.695, 8.179, 23.804], [1.892, 6.12, 19.69], [7.063, 3.5, 18.264], [0.25, 3.385, 18.378], [7.314, 3.375, 16.22], [7.454, 1.886, 19.431], [5.444, 7.029, 23.384], [9.074, 7.278, 18.0], [3.659, 9.951, 20.133], [0.171, 1.997, 19.975], [7.19, 0.481, 23.744], [3.697, 5.734, 23.756], [3.61, 4.71, 19.952], [8.86, 9.795, 18.278], [0.624, 3.673, 15.873], [3.694, 9.614, 22.268], [4.392, 8.399, 15.709], [5.922, 0.271, 15.116], [7.195, 5.734, 23.762], [0.183, 4.61, 20.169], [8.945, 8.5, 21.994], [0.263, 9.878, 20.073], [9.099, 0.698, 19.694], [5.444, 3.25, 21.99], [0.202, 5.735, 23.764], [1.94, 1.775, 23.376], [1.975, 7.676, 18.288], [5.532, 0.841, 19.618], [7.231, 8.66, 18.417], [0.128, 7.128, 20.012], [0.195, 9.616, 22.27], [0.189, 0.481, 23.745], [8.947, 7.032, 23.39], [0.121, 8.536, 18.48], [7.193, 4.368, 22.286], [1.336, 5.087, 18.04], [3.691, 2.923, 23.805], [0.198, 8.178, 23.803], [0.995, 2.345, 14.773], [5.997, 8.193, 13.524], [3.844, 1.974, 19.968], [5.097, 9.433, 14.444], [5.645, 7.229, 16.206], [4.253, 10.242, 10.69], [9.306, 7.437, 15.677], [1.258, 2.838, 13.133], [10.233, 1.082, 14.687], [1.682, 5.23, 16.008], [7.1, 4.757, 14.965], [7.173, 8.057, 16.404], [6.88, 1.931, 14.783], [2.072, 2.503, 18.291], [0.951, 0.388, 16.782], [5.187, 7.319, 17.948], [0.349, 9.278, 16.568], [3.229, 4.51, 16.588], [2.051, 1.255, 15.686], [10.229, 1.456, 17.547], [2.158, 10.336, 18.082], [7.576, 9.628, 11.673], [5.545, 4.788, 18.164]]}, "structure_after_r2SCAN": {"cell_angstrom": [10.5, 10.5, 29.0], "elements": "Si O O Si O O O O O O O O O O Si O O O O Si O Si O Si O O O Si O O Si O Si Si O O O O O Si O O Si Si Si Si Si O O O O O O Si Si O O O Si Si Si Si O O O O O O Si Si O O O O O Hf O O Hf Hf O O O Hf Hf O Hf O Hf O O Hf O O O O O O O O O O Hf Hf O Hf O Hf Hf Hf O O Hf O O O O O O O O Hf O O O O O O Hf O O Hf O Hf Hf O Hf O Hf Hf Hf O O O Ge O O Ge Ge O Sc O O Ge Ge O Sc O Ge O O O O O O O O", "tags": "01100000110010110111111101010010011001101110101111100110110000110000011012222112121222122211122222122121112111112111221112112121122211112221212211111111111111111111111", "positions_angstrom": [[5.218, 5.362, 7.955], [2.548, 5.486, 14.182], [10.352, 5.672, 9.991], [4.324, 3.213, 6.066], [1.137, 1.319, 5.882], [6.629, 0.207, 6.084], [0.399, 10.289, 8.036], [4.559, 6.758, 7.396], [1.455, 6.538, 11.949], [9.385, 9.192, 14.414], [2.836, 3.386, 5.424], [2.194, 7.564, 6.612], [0.865, 8.162, 9.891], [7.838, 1.337, 8.201], [1.48, 2.075, 9.108], [7.892, 6.233, 9.569], [4.456, 1.588, 6.194], [9.134, 9.409, 9.731], [5.803, 7.768, 10.665], [9.625, 10.564, 13.693], [5.443, 5.384, 9.538], [3.838, 10.303, 9.141], [2.579, 0.85, 9.073], [7.45, 0.714, 11.915], [0.028, 6.51, 5.463], [10.108, 10.231, 12.144], [10.154, 7.907, 7.617], [0.345, 6.944, 10.881], [5.563, 3.87, 5.19], [4.366, 4.037, 7.488], [2.49, 3.145, 11.829], [4.326, 9.26, 6.243], [7.028, 4.199, 5.892], [9.08, 5.21, 9.074], [9.556, 7.629, 11.647], [3.38, 8.829, 8.608], [7.637, 2.713, 6.1], [5.935, 9.882, 18.0], [8.7, 5.856, 14.605], [1.472, 2.885, 6.16], [3.963, 7.008, 12.52], [5.925, 1.075, 12.242], [5.512, 7.336, 12.253], [0.607, 7.782, 6.293], [2.775, 5.917, 12.683], [0.201, 0.11, 6.414], [9.144, 9.163, 11.345], [8.55, 3.706, 9.355], [3.547, 1.959, 12.043], [6.466, 5.98, 12.015], [3.908, 10.148, 13.266], [1.792, 2.91, 7.752], [9.182, 0.542, 6.103], [6.498, 6.292, 10.385], [8.744, 2.094, 9.353], [9.522, 5.233, 7.513], [8.126, 1.588, 10.766], [1.796, 2.974, 10.398], [10.381, 8.952, 8.849], [7.81, 1.194, 6.6], [5.103, 0.162, 6.636], [3.623, 8.076, 7.182], [10.351, 1.852, 9.243], [8.207, 0.974, 13.374], [5.194, 0.178, 8.244], [0.514, 9.245, 5.579], [6.644, 5.122, 7.187], [0.252, 3.848, 5.687], [9.777, 5.136, 5.926], [4.371, 0.605, 12.041], [3.196, 4.582, 11.85], [8.309, 4.967, 5.204], [6.783, 3.594, 13.573], [5.894, 8.53, 21.727], [5.895, 5.811, 21.543], [2.398, 7.066, 23.125], [2.396, 5.812, 21.543], [0.852, 6.605, 15.812], [9.391, 5.918, 19.402], [5.892, 1.81, 23.116], [7.601, 7.18, 19.539], [4.142, 0.517, 23.481], [5.833, 2.251, 17.718], [7.643, 9.648, 22.013], [0.644, 4.403, 22.03], [2.392, 3.285, 21.734], [4.112, 8.782, 18.255], [7.641, 2.957, 23.55], [9.391, 1.81, 23.119], [9.394, 3.288, 21.738], [5.928, 5.812, 15.122], [4.254, 3.558, 17.99], [7.642, 9.968, 19.916], [7.643, 8.212, 23.547], [2.388, 0.562, 21.53], [9.398, 5.816, 21.549], [9.391, 0.563, 21.53], [2.396, 8.532, 21.726], [4.184, 7.315, 19.736], [0.642, 2.957, 23.552], [5.892, 0.559, 21.529], [7.618, 4.655, 19.879], [4.144, 4.4, 22.023], [2.543, 1.081, 19.52], [9.362, 4.394, 17.977], [5.834, 6.093, 19.476], [4.146, 8.214, 23.546], [2.334, 6.2, 19.459], [7.501, 3.539, 18.021], [0.681, 3.418, 18.17], [7.635, 3.494, 15.959], [7.912, 1.897, 19.142], [5.895, 7.064, 23.126], [9.416, 7.283, 17.735], [4.105, 9.997, 19.872], [0.62, 2.026, 19.767], [7.641, 0.516, 23.486], [4.147, 5.769, 23.498], [4.041, 4.755, 19.706], [9.281, 9.8, 18.002], [0.931, 3.722, 15.798], [4.145, 9.648, 22.009], [4.603, 8.454, 15.714], [5.923, 0.382, 15.058], [7.645, 5.769, 23.503], [0.616, 4.644, 19.926], [9.395, 8.535, 21.735], [0.726, 9.894, 19.763], [9.571, 0.717, 19.416], [5.894, 3.284, 21.731], [0.652, 5.77, 23.506], [2.391, 1.81, 23.118], [2.398, 7.749, 18.061], [5.988, 0.866, 19.354], [7.655, 8.673, 18.187], [0.53, 7.156, 19.741], [0.646, 9.65, 22.011], [0.639, 0.515, 23.486], [9.397, 7.067, 23.131], [0.502, 8.52, 18.176], [7.644, 4.402, 22.028], [1.734, 5.169, 17.819], [4.142, 2.958, 23.547], [0.649, 8.213, 23.545], [1.173, 2.437, 14.621], [6.006, 8.331, 13.443], [4.313, 2.023, 19.71], [5.1, 9.547, 14.392], [5.976, 7.297, 15.983], [4.27, 10.258, 10.687], [9.596, 7.42, 15.433], [1.381, 3.024, 13.014], [10.379, 1.243, 14.502], [2.017, 5.28, 15.889], [7.351, 4.82, 14.665], [7.511, 8.099, 16.147], [6.926, 2.017, 14.696], [2.507, 2.568, 18.071], [1.427, 0.428, 16.586], [5.618, 7.336, 17.74], [0.849, 9.33, 16.328], [3.611, 4.55, 16.382], [2.331, 1.329, 15.363], [10.681, 1.447, 17.383], [2.726, 10.454, 17.782], [7.633, 9.623, 11.699], [5.978, 4.819, 17.931]]}, "run_times": ["melt and quench of 2 cells with the learned potential PET-MAD, 64 runs (167 atoms): 2,068 to 11,118 s each on 4 vCPUs (AMD EPYC, Intel Xeon).", "r²SCAN relaxation, 128 runs (167 atoms): 99 to 1,210 s each on 16 vCPUs (AMD EPYC, Intel Xeon).", "HSE06 single point, 4 runs (167 atoms): 429 to 736 s each on 16 vCPUs (AMD EPYC)."]}